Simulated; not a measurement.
{"formula": "MgRh14Cu", "space_group": "P4/mmm", "property": "electric field gradients and quadrupole couplings", "method": {"name": "r²SCAN", "program": "dft", "known_error": "In our tests on 74 crystals, none a known magnet or with a U, 83 quadrupole couplings lay typically 10% from the measured ones, but small ones can be far off, and in four salts with nearly degenerate d orbitals Fe's Mössbauer splittings were mostly 1.6 to 3 times too large."}, "notes": ["The gradients are for atoms at rest. Vzz is the tensor's principal value of largest size. A coupling is the size of eQVzz/h, for the isotope's tabulated quadrupole moment Q (Stone, IAEA, INDC(NDS)-0833, 2021). A site's number counts its element's sites in the structure's order.", "The gradients are those of the magnetic state, whose order, uneven filling of the orbitals or slight distortion can give a site a gradient or an asymmetry that the structure's symmetry forbids. Where it makes a site's atoms differ, the largest is given. An NQR line leaves out the hyperfine field of that order, which would split it."], "caution": "Some of these results are doubtful; see the notes after them.", "structure": {"cell": {"a": 5.371, "c": 7.618}, "sites": [["Mg", "1a", 0, 0, 0], ["Rh", "1b", 0, 0, 0.5], ["Rh", "1d", 0.5, 0.5, 0.5], ["Rh", "2e", 0, 0.5, 0.5], ["Rh", "2f", 0, 0.5, 0], ["Rh", "8r", 0.2519, 0.2519, 0.2533], ["Cu", "1c", 0.5, 0.5, 0]], "relaxed_in": "r²SCAN", "starting_structure": "a calculated one from the Alexandria database"}, "values": {"sites": {"Mg": {"Vzz_1e21_V_per_m2": 0.07, "asymmetry": 0.0, "isotope": "25Mg", "quadrupole_coupling_size_MHz": 0.348, "highest_NQR_line_MHz": 0.104}, "Rh1": {"Vzz_1e21_V_per_m2": -0.44, "asymmetry": 0.0}, "Rh2": {"Vzz_1e21_V_per_m2": 1.24, "asymmetry": 0.0}, "Rh3": {"Vzz_1e21_V_per_m2": -1.22, "asymmetry": 0.48}, "Rh4": {"Vzz_1e21_V_per_m2": 0.77, "asymmetry": 0.37}, "Rh5": {"Vzz_1e21_V_per_m2": -0.89, "asymmetry": 0.59}, "Cu": {"Vzz_1e21_V_per_m2": 0.6, "asymmetry": 0.0, "Vzz_axis": "along c", "isotope": "63Cu", "quadrupole_coupling_size_MHz": 3.17, "highest_NQR_line_MHz": 1.59}}}, "ground_state": {"method": "r²SCAN", "program": "dft", "energy_above_hull_meV_per_atom": 45, "magnetic_order": "ferromagnetic", "kind_of_order_is_decided_in_this_method": false}, "notes_on_the_results": {"notes": ["At Cu, a coarser mesh of k-points changes the gradient by 6%.", "By Löwdin's projections, Cu's d orbitals hold 9.67 electrons, and dxy + dx²−y² − (dxz + dyz)/2 − dz² is 0.00, with z along the axis of Vzz. These counts move charge from anions to cations, so they compare only between sites with like neighbours, and to about 0.03 electron. A positive imbalance makes Vzz more positive, but uneven p orbitals, which aren't counted, often outweigh it.", "At Mg, Rh1, Rh2, Rh3, Rh4 and Rh5, a coarser mesh of k-points may change the gradient by up to a quarter, or by 0.04 × 10²¹ V/m² where it is small.", "The remaining notes are on the crystal's structure and ground state.", "The magnetic order is undecided, since the lowest states are too close to rank with confidence. DFT often gives a metal weak moments that the real one lacks, so this one's may not be real."]}, "run_times": {"this_property": ["r²SCAN single point with electric field gradients, 2 runs (16 atoms, spin-polarised): 95 s (392 k-points) and 1.8 min (864 k-points) on 16 vCPUs (Intel Xeon).", "r²SCAN single point (16 atoms, 972 k-points, spin-polarised): 2.5 min on 16 vCPUs (Intel Xeon).", "Together these used 93 vCPU-minutes."]}}